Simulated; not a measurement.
{"formula": "PbS", "space_group": "Fm-3m", "property": "the elastic constants, and the bulk, shear and Young's moduli", "method": {"name": "small strains, starting from the crystal as relaxed in r²SCAN", "program": "VASP 6.6.1", "run_in": "r²SCAN", "as_run": ["VASP strained the relaxed crystal, in r²SCAN."], "in_general": "The cell is strained slightly along each independent direction, its atoms are relaxed, and the elastic constants are read from the stresses, in the ground state's own method and magnetic order. The moduli are Hill's means for a dense polycrystal at 0 K. They say how a perfect crystal gives at first, and nothing of when it yields or breaks. Our DFT code, VASP or ABINIT gives the forces and stresses, and our own scripts fit the constants to them. Outside our DFT code they also relax the atoms, and they correct VASP's stress for its cutoff."}, "notes": ["VASP strained the relaxed crystal, in r²SCAN."], "values": {"bulk_modulus_in_GPa": 58, "shear_modulus_in_GPa": 32, "Young's_modulus_in_GPa": 81}, "structure": {"cell": {"a": 5.975}, "sites": [["Pb", "4a", 0, 0, 0], ["S", "4b", 0.5, 0.5, 0.5]], "relaxed_in": "r²SCAN", "starting_structure": "a measured one from the Crystallography Open Database"}, "notes_on_the_results": {"notes": ["Elastic constants in GPa (atoms relaxed under strains of about 1%): C₁₁ = 139, C₁₂ = 17.8, C₄₄ = 20.5.", "A polycrystal, by Hill's mean: bulk modulus 58.0 GPa, shear modulus 32.1 GPa, Young's modulus 81.4 GPa, Poisson's ratio 0.27."]}, "run_times": {"this_calculation": ["The learned potential PET-OMat, finite-difference Hessian to precondition DFT's relaxation, 2 runs (2 atoms): 1 s each on 4 vCPUs (AMD EPYC).", "VASP, r²SCAN relaxation in a fixed cell for the elastic constants, 2 runs (2 atoms, 7×7×7 k-mesh, 1 step): 44 to 51 s each on 4 vCPUs (Intel Xeon).", "Together these used 6.5 vCPU-minutes."]}}